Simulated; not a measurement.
{"material": "ScNi₂ on 6H-SiC(0001)", "family": "contacts to silicon carbide", "design": {"semiconductor": "6H-SiC", "face": "(0001)", "contact": "ScNi2"}, "name": "ScNi₂ on 6H-SiC(0001)", "semiconductor": "6H-SiC", "semiconductor_face": "(0001)", "contact": "ScNi2", "contact_structure": "relaxed from COD 1522484", "contact_space_group": "Fd-3m", "spin": "none, so any magnetic order is left out", "terminating_element": null, "segregated_element": null, "method": "Periodic cells of alternating semiconductor and contact, each with two interfaces and its own orientation of the contact, which takes the strain. The learned potential PET-MAD chose each cell's endings and arrangement. Our DFT code then relaxed all but the semiconductor's middle in r²SCAN (PAW, 480 eV). A barrier joins r²SCAN's Fermi level to the bulk's HSE06 band edges through the electrostatic potential in that middle, with spin–orbit coupling in the valence edge. It is the named face's, and the interface energy is the mean of that face's and the opposite one's. The interface energy is against the bulk semiconductor and the strained contact, whose strain energy is the learned potential's, at the chemical potentials given, which are in the middle of any range that is left free, and against the pure element for any added atoms. That with no reservoir has each cell at the potentials that favour it least, of those that the two crystals allow. A relaxation has settled once its forces are under 0.12 eV/Å and the next step promises under 0.03 eV, or once they are under 0.35 eV/Å and two steps have gained under 0.03 eV.", "check_against_measurements": {"summary": "This method failed its comparison with measurements on such contacts. Against 8 published barriers of cleanly laid or reacted contacts on bare 6H-SiC, it was 0.39 eV off (root mean square), and 0.18 eV too high on average. Seven more, on oxygen-covered 3C-SiC, were 0.71 eV too low. Over all 15, the difference between two contacts was 0.51 eV off, which is worse than the 0.41 eV of predicting none, and had the right sign in only 12 of 23 pairs that differ by 0.2 eV or more. Most compounds, and interface energies, are unchecked. The calculated gaps are 0.11 to 0.14 eV under the measured ones in Hara's thesis (Kyoto University). So these values are this method's, and aren't known to be a real contact's.", "properties": {}}, "notes": ["on this polar face the barrier is rough, as the potential's slope in the semiconductor's middle is followed in a straight line to the face", "every interface is clean and at 0 K; the search lets the outer 3 to 4 Å of each crystal mix, which for a reactive metal can take up most or all of the contact, as that may be only 11 Å thick", "the search is short and can miss the lowest arrangement, and the barriers have no image lowering or band bending", "the k-mesh is shifted to leave out the zone's centre, so states at a band's very edge aren't sampled; a negative barrier means that the Fermi level lies in the band, and its size is rough", "VASP supplied the band edges' small steps from the k-mesh to the true extrema, and the spin–orbit shift", "the search could add or remove outer atoms, so the element that meets the contact needn't be the one that usually ends this face"], "caution": "Some of these results are doubtful; see the notes after them.", "electron_barrier_eV": 1.18, "hole_barrier_eV": 1.73, "hse06_band_gap_eV": 2.91, "interface_energy_J_per_m2": 1.15, "interface_energy_with_no_reservoir_J_per_m2": 1.5, "values_are": "means over the cells", "cells_without_a_result": 0, "barrier_standard_error_eV": 0.19, "barrier_standard_error_is": "from the 0.27 eV by which such a contact's cells usually scatter", "chemical_potentials_against_the_elements_eV": {"Si": -0.36, "C": -0.36, "Sc": -0.75, "Ni": -0.38}, "cells": [{"contact_face": "(111)", "contact_strains_percent": [-2.9, -2.9], "area_angstrom2": 57.4, "formula": "C63Ni39Sc22Si63", "electron_barrier_eV": 1.31, "hole_barrier_eV": 1.6, "interface_energy_J_per_m2": 1.18, "rough_electron_barrier_at_the_opposite_face_eV": 1.08, "k_mesh": [4, 4, 1], "largest_force_eV_per_angstrom": 0.111, "relaxation_settled": true, "thickest_mixed_layer_angstrom": 0.0, "contact_atoms": 61, "contact_atoms_over_3.6_angstrom_from_the_semiconductors": 45, "structure_from_the_learned_potential": {"lattice_angstrom": [[-1.538, 7.993, 0.0], [-6.153, -5.329, 0.0], [-1.016, -1.767, 37.037]], "species": ["Ni", "Ni", "Ni", "Ni", "Ni", "Ni", "Ni", "Ni", "Ni", "Ni", "Ni", "Ni", "Sc", "Sc", "Sc", "Sc", "Sc", "C", "C", "C", "C", "C", "C", "C", "Si", "Si", "Si", "Si", "Si", "Si", "Si", "C", "C", "C", "C", "C", "C", "C", "Si", "Si", "Si", "Si", "Si", "Si", "Si", "C", "C", "C", "C", "C", "C", "C", "Si", "Si", "Si", "Si", "Si", "Si", "Si", "C", "C", "C", "C", "C", "C", "C", "Si", "Si", "Si", "Si", "Si", "Si", "Si", "C", "C", "C", "C", "C", "C", "C", "Si", "Si", "Si", "Si", "Si", "Si", "Si", "C", "C", "C", "C", "C", "C", "C", "Si", "Si", "Si", "Si", "Si", "Si", "Si", "C", "C", "C", "C", "C", "C", "C", "Si", "Si", "Si", "Si", "Si", "Si", "Si", "C", "C", "C", "C", "C", "C", "C", "Si", "Si", "Si", "Si", "Si", "Si", "Si", "C", "C", "C", "C", "C", "C", "C", "Si", "Si", "Si", "Si", "Si", "Si", "Si", "Sc", "Sc", "Ni", "Ni", "Ni", "Sc", "Sc", "Sc", "Ni", "Ni", "Ni", "Ni", "Ni", "Ni", "Ni", "Ni", "Ni", "Sc", "Sc", "Sc", "Ni", "Ni", "Ni", "Sc", "Sc", "Sc", "Ni", "Ni", "Ni", "Ni", "Ni", "Ni", "Ni", "Ni", "Ni", "Sc", "Sc", "Sc", "Ni", "Ni", "Ni", "Sc", "Sc", "Sc"], "cartesian_positions_angstrom": [[-4.381, 1.321, -14.363], [-5.909, 3.126, -14.359], [-3.587, 3.547, -14.364], [-0.512, 0.018, -14.289], [-2.85, -0.449, -14.292], [-2.82, 5.754, -14.286], [-5.122, -0.89, -14.215], [-1.298, 4.01, -14.215], [-5.913, -3.12, -14.22], [-3.971, 0.254, -12.326], [-5.498, -4.679, -12.321], [-2.856, 4.432, -12.323], [-4.368, -2.416, -12.174], [-6.488, 0.076, -12.162], [-1.438, 2.341, -12.158], [-1.54, -0.882, -12.132], [-4.618, 2.664, -12.029], [-6.155, -1.777, -10.51], [-4.658, 0.894, -10.448], [-6.127, 3.584, -10.447], [-3.063, 3.51, -10.448], [-3.043, -1.734, -10.376], [-1.594, 6.222, -10.376], [-1.517, 0.835, -10.375], [-4.618, -0.869, -9.782], [-1.558, 4.427, -9.778], [-6.135, -3.564, -9.778], [-4.568, 4.475, -9.773], [-6.21, 1.799, -9.773], [-3.071, 1.714, -9.773], [-1.539, -0.891, -9.609], [-4.627, -0.885, -7.886], [-1.538, 4.428, -7.884], [-6.145, -3.546, -7.884], [-4.612, 4.438, -7.885], [-6.154, 1.78, -7.885], [-3.082, 1.773, -7.885], [-1.539, -0.889, -7.781], [-6.161, -0.001, -7.245], [-4.613, -2.659, -7.245], [-1.536, 2.658, -7.245], [-4.616, 2.663, -7.247], [-3.097, 0.004, -7.218], [-3.073, 5.309, -7.217], [-6.14, -5.316, -7.217], [-4.613, -2.663, -5.352], [-6.158, 0.001, -5.352], [-3.085, 0.003, -5.337], [-4.616, 2.664, -5.354], [0.005, 0.004, -5.337], [-1.539, 2.661, -5.352], [-3.077, 5.321, -5.337], [-6.152, -3.55, -4.717], [-1.538, 4.437, -4.717], [-4.62, -0.888, -4.717], [-6.151, 1.775, -4.717], [-1.539, -0.888, -4.717], [-3.078, 1.779, -4.717], [-4.618, 4.438, -4.717], [-6.153, -3.553, -2.831], [-1.538, 4.441, -2.831], [-4.615, -0.888, -2.831], [-6.153, 1.776, -2.831], [-1.538, -0.888, -2.831], [-3.077, 1.776, -2.831], [-4.615, 4.441, -2.831], [-1.538, 0.888, -2.204], [-3.077, 3.553, -2.204], [-6.153, -1.776, -2.204], [-1.538, 6.217, -2.204], [-3.077, -1.776, -2.204], [-4.615, 0.888, -2.204], [-6.153, 3.553, -2.204], [-1.538, 0.888, -0.317], [-3.077, 3.553, -0.317], [-6.153, -1.776, -0.317], [-1.538, 6.217, -0.317], [-3.077, -1.776, -0.317], [-4.615, 0.888, -0.317], [-6.153, 3.553, -0.317], [-4.615, -2.664, 0.314], [-6.153, 0.0, 0.314], [-3.077, 0.0, 0.314], [-4.615, 2.664, 0.314], [0.0, 0.0, 0.314], [-1.538, 2.664, 0.314], [-3.077, 5.329, 0.314], [-4.615, -2.664, 2.206], [-6.153, 0.0, 2.206], [-3.077, 0.0, 2.206], [-4.615, 2.664, 2.206], [0.0, 0.0, 2.206], [-1.538, 2.664, 2.206], [-3.077, 5.329, 2.206], [-1.538, 0.888, 2.831], [-3.077, 3.553, 2.831], [-6.153, -1.776, 2.831], [-1.538, 6.217, 2.831], [-3.077, -1.776, 2.831], [-4.615, 0.888, 2.831], [-6.153, 3.553, 2.831], [-1.538, 0.884, 4.72], [-3.069, 3.547, 4.726], [-6.151, -1.766, 4.726], [-1.548, 6.215, 4.726], [-3.08, -1.773, 4.72], [-4.611, 0.891, 4.72], [-6.154, 3.553, 4.718], [-6.157, -3.546, 5.334], [-1.538, 4.441, 5.361], [-4.611, -0.876, 5.358], [-6.156, 1.77, 5.333], [-1.551, -0.889, 5.358], [-3.068, 1.767, 5.358], [-4.608, 4.442, 5.332], [-4.604, 4.446, 7.21], [-6.156, 1.766, 7.21], [-6.161, -3.543, 7.212], [-3.065, 1.764, 7.262], [-4.607, -0.869, 7.263], [-1.558, -0.89, 7.262], [-1.538, 4.442, 7.27], [-4.618, 2.665, 7.809], [-7.692, 2.668, 7.809], [-4.612, -2.664, 7.813], [-1.536, 2.664, 7.891], [-3.08, 5.329, 7.89], [-6.153, 0.005, 7.891], [-3.077, 0.002, 7.952], [-4.629, 2.673, 9.665], [-7.682, 2.673, 9.665], [-4.617, -2.677, 9.671], [-3.079, 5.331, 9.824], [-1.541, 2.666, 9.824], [-6.154, 0.002, 9.824], [-3.079, 0.002, 9.923], [-6.158, 1.82, 10.336], [-6.119, -3.572, 10.337], [-4.649, 4.417, 10.338], [-3.148, 1.863, 10.48], [-4.655, -0.99, 10.486], [-1.431, -0.869, 10.48], [-1.539, 4.443, 10.478], [-3.075, 0.007, 12.57], [-6.156, 3.563, 12.604], [-3.713, 2.43, 12.707], [-4.857, -1.745, 12.719], [-2.199, 7.332, 12.707], [-1.197, 2.561, 12.715], [-6.226, 0.357, 12.722], [-3.337, 5.095, 12.718], [-4.856, 3.12, 14.733], [-4.887, -3.086, 14.729], [-7.186, 2.653, 14.728], [-6.402, -1.333, 14.711], [-2.579, 3.555, 14.708], [-1.792, 5.79, 14.718], [-3.328, 1.352, 14.805], [-4.116, -0.88, 14.814], [-1.787, -0.448, 14.801], [-1.015, 1.768, 16.014], [-4.122, 5.334, 16.015], [-5.632, 0.914, 16.018], [-6.165, 3.571, 16.743], [-1.541, 4.434, 16.712], [-3.059, 0.015, 16.786], [-3.582, 2.675, 17.276], [-5.132, -1.765, 17.276], [-2.054, 7.109, 17.275], [-5.128, 4.45, 18.744], [-6.668, 0.009, 18.71], [-2.049, 0.897, 18.795], [-5.894, 2.231, 18.726], [-1.28, 3.117, 18.761], [-2.82, -1.324, 18.766], [-5.896, -3.988, 18.776], [-2.819, 4.894, 18.731], [-4.357, 0.454, 18.746], [-3.587, 2.668, 20.232], [-5.135, -1.765, 20.231], [-2.05, 7.117, 20.231], [-1.022, 1.795, 20.808], [-4.094, 5.33, 20.746], [-5.652, 0.897, 20.704], [-6.14, 3.567, 21.498], [-1.551, 4.459, 21.508], [-3.08, -0.006, 21.511]]}, "structure_relaxed_in_r2scan": {"lattice_angstrom": [[-1.538, 7.993, 0.0], [-6.153, -5.329, 0.0], [-1.012, -1.77, 37.024]], "species": ["Ni", "Ni", "Ni", "Ni", "Ni", "Ni", "Ni", "Ni", "Ni", "Ni", "Ni", "Ni", "Sc", "Sc", "Sc", "Sc", "Sc", "C", "C", "C", "C", "C", "C", "C", "Si", "Si", "Si", "Si", "Si", "Si", "Si", "C", "C", "C", "C", "C", "C", "C", "Si", "Si", "Si", "Si", "Si", "Si", "Si", "C", "C", "C", "C", "C", "C", "C", "Si", "Si", "Si", "Si", "Si", "Si", "Si", "C", "C", "C", "C", "C", "C", "C", "Si", "Si", "Si", "Si", "Si", "Si", "Si", "C", "C", "C", "C", "C", "C", "C", "Si", "Si", "Si", "Si", "Si", "Si", "Si", "C", "C", "C", "C", "C", "C", "C", "Si", "Si", "Si", "Si", "Si", "Si", "Si", "C", "C", "C", "C", "C", "C", "C", "Si", "Si", "Si", "Si", "Si", "Si", "Si", "C", "C", "C", "C", "C", "C", "C", "Si", "Si", "Si", "Si", "Si", "Si", "Si", "C", "C", "C", "C", "C", "C", "C", "Si", "Si", "Si", "Si", "Si", "Si", "Si", "Sc", "Sc", "Ni", "Ni", "Ni", "Sc", "Sc", "Sc", "Ni", "Ni", "Ni", "Ni", "Ni", "Ni", "Ni", "Ni", "Ni", "Sc", "Sc", "Sc", "Ni", "Ni", "Ni", "Sc", "Sc", "Sc", "Ni", "Ni", "Ni", "Ni", "Ni", "Ni", "Ni", "Ni", "Ni", "Sc", "Sc", "Sc", "Ni", "Ni", "Ni", "Sc", "Sc", "Sc"], "cartesian_positions_angstrom": [[-4.36, 1.315, -14.327], [-5.915, 3.113, -14.331], [-3.581, 3.558, -14.345], [-0.488, 0.009, -14.298], [-2.846, -0.426, -14.293], [-2.833, 5.737, -14.302], [-5.11, -0.898, -14.199], [-1.293, 4.014, -14.197], [-5.916, -3.125, -14.203], [-3.936, 0.228, -12.271], [-5.52, -4.698, -12.28], [-2.852, 4.447, -12.296], [-4.393, -2.43, -12.183], [-6.474, 0.078, -12.177], [-1.45, 2.344, -12.181], [-1.532, -0.898, -12.18], [-4.617, 2.66, -12.043], [-6.157, -1.776, -10.478], [-4.656, 0.894, -10.438], [-6.133, 3.584, -10.44], [-3.064, 3.522, -10.442], [-3.055, -1.727, -10.38], [-1.591, 6.218, -10.371], [-1.512, 0.844, -10.377], [-4.624, -0.862, -9.785], [-1.56, 4.426, -9.784], [-6.13, -3.56, -9.784], [-4.572, 4.475, -9.785], [-6.206, 1.8, -9.781], [-3.073, 1.723, -9.785], [-1.539, -0.887, -9.64], [-4.625, -0.884, -7.879], [-1.538, 4.432, -7.879], [-6.146, -3.546, -7.879], [-4.612, 4.44, -7.883], [-6.154, 1.781, -7.88], [-3.08, 1.775, -7.882], [-1.539, -0.887, -7.8], [-6.159, -0.0, -7.248], [-4.614, -2.659, -7.249], [-1.535, 2.661, -7.249], [-4.615, 2.665, -7.252], [-3.092, 0.004, -7.228], [-3.073, 5.315, -7.228], [-6.143, -5.318, -7.228], [-4.612, -2.662, -5.349], [-6.156, 0.002, -5.348], [-3.082, 0.003, -5.338], [-4.614, 2.665, -5.351], [0.005, 0.004, -5.338], [-1.538, 2.661, -5.349], [-3.076, 5.323, -5.338], [-6.151, -3.55, -4.72], [-1.537, 4.438, -4.72], [-4.618, -0.888, -4.72], [-6.151, 1.776, -4.72], [-1.538, -0.888, -4.721], [-3.078, 1.779, -4.72], [-4.616, 4.439, -4.72], [-6.153, -3.553, -2.831], [-1.538, 4.441, -2.831], [-4.615, -0.888, -2.831], [-6.153, 1.776, -2.831], [-1.538, -0.888, -2.831], [-3.077, 1.776, -2.831], [-4.615, 4.441, -2.831], [-1.538, 0.888, -2.204], [-3.077, 3.553, -2.204], [-6.153, -1.776, -2.204], [-1.538, 6.217, -2.204], [-3.077, -1.776, -2.204], [-4.615, 0.888, -2.204], [-6.153, 3.553, -2.204], [-1.538, 0.888, -0.317], [-3.077, 3.553, -0.317], [-6.153, -1.776, -0.317], [-1.538, 6.217, -0.317], [-3.077, -1.776, -0.317], [-4.615, 0.888, -0.317], [-6.153, 3.553, -0.317], [-4.615, -2.664, 0.314], [-6.153, 0.0, 0.314], [-3.077, 0.0, 0.314], [-4.615, 2.664, 0.314], [0.0, 0.0, 0.314], [-1.538, 2.664, 0.314], [-3.077, 5.329, 0.314], [-4.615, -2.664, 2.206], [-6.153, 0.0, 2.206], [-3.077, 0.0, 2.206], [-4.615, 2.664, 2.206], [0.0, 0.0, 2.206], [-1.538, 2.664, 2.206], [-3.077, 5.329, 2.206], [-1.538, 0.888, 2.831], [-3.077, 3.553, 2.831], [-6.153, -1.776, 2.831], [-1.538, 6.217, 2.831], [-3.077, -1.776, 2.831], [-4.615, 0.888, 2.831], [-6.153, 3.553, 2.831], [-1.54, 0.885, 4.716], [-3.072, 3.549, 4.72], [-6.152, -1.768, 4.72], [-1.545, 6.217, 4.72], [-3.081, -1.773, 4.715], [-4.612, 0.891, 4.715], [-6.154, 3.554, 4.713], [-6.158, -3.548, 5.336], [-1.539, 4.442, 5.359], [-4.612, -0.878, 5.357], [-6.155, 1.772, 5.336], [-1.548, -0.889, 5.357], [-3.071, 1.77, 5.357], [-4.61, 4.443, 5.336], [-4.607, 4.446, 7.208], [-6.156, 1.77, 7.209], [-6.161, -3.544, 7.208], [-3.07, 1.768, 7.256], [-4.61, -0.873, 7.254], [-1.553, -0.887, 7.255], [-1.539, 4.443, 7.257], [-4.623, 2.669, 7.827], [-7.688, 2.672, 7.826], [-4.614, -2.669, 7.825], [-1.535, 2.666, 7.892], [-3.08, 5.328, 7.89], [-6.155, 0.006, 7.89], [-3.078, 0.002, 7.943], [-4.635, 2.679, 9.686], [-7.675, 2.678, 9.683], [-4.617, -2.68, 9.681], [-3.077, 5.334, 9.806], [-1.543, 2.667, 9.808], [-6.154, -0.0, 9.805], [-3.078, 0.003, 9.903], [-6.159, 1.804, 10.376], [-6.13, -3.559, 10.378], [-4.639, 4.432, 10.377], [-3.137, 1.858, 10.465], [-4.657, -0.975, 10.463], [-1.442, -0.874, 10.463], [-1.54, 4.444, 10.47], [-3.081, 0.002, 12.539], [-6.16, 3.552, 12.62], [-3.745, 2.439, 12.67], [-4.852, -1.787, 12.67], [-2.179, 7.349, 12.669], [-1.216, 2.568, 12.749], [-6.233, 0.337, 12.749], [-3.327, 5.098, 12.757], [-4.858, 3.102, 14.733], [-4.872, -3.078, 14.735], [-7.202, 2.66, 14.732], [-6.401, -1.345, 14.705], [-2.59, 3.559, 14.716], [-1.785, 5.796, 14.719], [-3.338, 1.354, 14.779], [-4.12, -0.89, 14.784], [-1.784, -0.449, 14.777], [-1.02, 1.779, 16.016], [-4.105, 5.325, 16.039], [-5.639, 0.906, 16.029], [-6.167, 3.564, 16.745], [-1.534, 4.436, 16.706], [-3.069, 0.015, 16.751], [-3.587, 2.66, 17.275], [-5.125, -1.77, 17.267], [-2.055, 7.122, 17.273], [-5.126, 4.45, 18.738], [-6.663, 0.011, 18.713], [-2.047, 0.892, 18.786], [-5.887, 2.225, 18.733], [-1.277, 3.114, 18.758], [-2.817, -1.324, 18.751], [-5.896, -3.988, 18.772], [-2.815, 4.888, 18.725], [-4.356, 0.449, 18.744], [-3.592, 2.67, 20.226], [-5.114, -1.758, 20.222], [-2.036, 7.096, 20.225], [-1.018, 1.79, 20.815], [-4.087, 5.333, 20.736], [-5.64, 0.881, 20.734], [-6.153, 3.57, 21.494], [-1.536, 4.434, 21.507], [-3.057, 0.001, 21.496]]}}, {"contact_face": "(111)", "contact_strains_percent": [-4.7, -4.7], "area_angstrom2": 73.8, "formula": "C72Ni61Sc30Si82", "electron_barrier_eV": 1.04, "hole_barrier_eV": 1.87, "interface_energy_J_per_m2": 1.13, "rough_electron_barrier_at_the_opposite_face_eV": 1.42, "k_mesh": [4, 4, 1], "largest_force_eV_per_angstrom": 0.084, "relaxation_settled": true, "thickest_mixed_layer_angstrom": 1.6, "contact_atoms": 91, "contact_atoms_over_3.6_angstrom_from_the_semiconductors": 63, "structure_from_the_learned_potential": {"lattice_angstrom": [[9.23, 0.0, 0.0], [-4.615, 7.993, 0.0], [-1.105, 1.463, 38.207]], "species": ["Sc", "Sc", "Sc", "Sc", "Ni", "Ni", "Ni", "Ni", "Sc", "Sc", "Sc", "Sc", "Ni", "Ni", "Ni", "Ni", "Si", "Ni", "Ni", "Ni", "Ni", "Si", "Si", "Si", "Ni", "Si", "Si", "Si", "Si", "Si", "C", "C", "C", "C", "C", "C", "C", "C", "C", "Si", "Si", "Si", "Si", "Si", "Si", "Si", "Si", "Si", "C", "C", "C", "C", "C", "C", "C", "C", "C", "Si", "Si", "Si", "Si", "Si", "Si", "Si", "Si", "Si", "C", "C", "C", "C", "C", "C", "C", "C", "C", "Si", "Si", "Si", "Si", "Si", "Si", "Si", "Si", "Si", "C", "C", "C", "C", "C", "C", "C", "C", "C", "Si", "Si", "Si", "Si", "Si", "Si", "Si", "Si", "Si", "C", "C", "C", "C", "C", "C", "C", "C", "C", "Si", "Si", "Si", "Si", "Si", "Si", "Si", "Si", "Si", "C", "C", "C", "C", "C", "C", "C", "C", "C", "Si", "Si", "Si", "Si", "Si", "Si", "Si", "Si", "Si", "C", "C", "C", "C", "C", "C", "C", "C", "C", "Si", "Si", "Si", "Si", "Si", "Si", "Si", "Si", "Si", "C", "C", "C", "C", "C", "C", "C", "C", "C", "Si", "Si", "Si", "Si", "Si", "Si", "Si", "Si", "Si", "Ni", "Ni", "Sc", "Sc", "Ni", "Sc", "Si", "Ni", "Sc", "Sc", "Sc", "Ni", "Ni", "Ni", "Ni", "Ni", "Ni", "Ni", "Ni", "Ni", "Ni", "Ni", "Ni", "Sc", "Sc", "Sc", "Sc", "Ni", "Ni", "Ni", "Ni", "Sc", "Sc", "Sc", "Sc", "Ni", "Ni", "Ni", "Ni", "Ni", "Ni", "Ni", "Ni", "Ni", "Ni", "Ni", "Ni", "Sc", "Sc", "Sc", "Sc", "Ni", "Ni", "Ni", "Ni", "Sc", "Sc", "Sc", "Sc", "Ni", "Ni", "Ni", "Ni", "Ni", "Ni", "Ni", "Ni", "Ni", "Ni", "Ni", "Ni"], "cartesian_positions_angstrom": [[4.066, 2.429, -13.972], [-0.53, 2.502, -13.8], [-2.817, 6.315, -13.757], [1.892, 6.193, -13.636], [1.843, 1.044, -13.393], [4.116, 5.027, -13.266], [-0.526, 5.045, -13.252], [6.418, 1.163, -13.195], [-0.443, 7.751, -12.736], [4.264, 7.856, -12.331], [6.131, 3.63, -12.28], [1.945, 3.167, -11.945], [0.723, 5.77, -11.207], [5.27, 5.748, -11.183], [7.919, 1.942, -11.16], [-1.638, 6.122, -11.156], [-0.628, 4.053, -11.159], [4.481, 1.749, -11.116], [3.009, 5.516, -11.109], [6.368, 0.043, -11.057], [2.209, 0.56, -11.017], [-0.162, 7.43, -9.896], [4.443, 4.123, -9.866], [0.385, 1.544, -9.814], [-2.363, 4.208, -9.736], [3.344, 7.215, -9.736], [6.201, 1.94, -9.716], [1.676, 4.396, -9.666], [-3.102, 7.012, -9.649], [2.94, 2.046, -9.597], [-0.032, 7.16, -7.96], [0.065, 1.762, -7.907], [4.586, 4.389, -7.909], [-1.558, 4.418, -7.89], [3.111, 7.12, -7.863], [6.16, 1.77, -7.846], [1.527, 4.469, -7.826], [-3.076, 7.078, -7.8], [3.061, 1.801, -7.771], [-0.064, 5.349, -7.329], [-1.51, 2.678, -7.293], [6.16, 5.271, -7.26], [1.533, 7.987, -7.277], [3.092, 5.336, -7.24], [3.07, 0.004, -7.217], [0.021, 0.007, -7.205], [4.626, 2.659, -7.194], [1.526, 2.69, -7.178], [0.003, 0.005, -5.328], [7.706, 2.651, -5.365], [6.138, 5.316, -5.347], [-1.54, 7.994, -5.336], [1.532, 2.675, -5.314], [-0.013, 5.344, -5.387], [1.535, 7.984, -5.37], [4.621, 2.661, -5.322], [3.082, 5.331, -5.349], [3.074, 7.106, -4.72], [6.167, 1.77, -4.726], [4.616, 4.44, -4.709], [-3.078, 7.092, -4.716], [-0.004, 1.78, -4.706], [-1.54, 4.435, -4.741], [-0.001, 7.101, -4.725], [3.076, 1.777, -4.706], [1.525, 4.46, -4.725], [3.077, 7.105, -2.831], [6.153, 1.776, -2.831], [4.615, 4.441, -2.831], [-3.077, 7.105, -2.831], [0.0, 1.776, -2.831], [-1.538, 4.441, -2.831], [0.0, 7.105, -2.831], [3.077, 1.776, -2.831], [1.538, 4.441, -2.831], [1.538, 6.217, -2.204], [4.615, 0.888, -2.204], [3.077, 3.553, -2.204], [4.615, 6.217, -2.204], [7.692, 0.888, -2.204], [6.153, 3.553, -2.204], [-1.538, 6.217, -2.204], [1.538, 0.888, -2.204], [0.0, 3.553, -2.204], [1.538, 6.217, -0.317], [4.615, 0.888, -0.317], [3.077, 3.553, -0.317], [4.615, 6.217, -0.317], [7.692, 0.888, -0.317], [6.153, 3.553, -0.317], [-1.538, 6.217, -0.317], [1.538, 0.888, -0.317], [0.0, 3.553, -0.317], [0.0, 0.0, 0.314], [7.692, 2.664, 0.314], [6.153, 5.329, 0.314], [-1.538, 7.993, 0.314], [1.538, 2.664, 0.314], [0.0, 5.329, 0.314], [1.538, 7.993, 0.314], [4.615, 2.664, 0.314], [3.077, 5.329, 0.314], [0.0, 0.0, 2.206], [7.692, 2.664, 2.206], [6.153, 5.329, 2.206], [-1.538, 7.993, 2.206], [1.538, 2.664, 2.206], [0.0, 5.329, 2.206], [1.538, 7.993, 2.206], [4.615, 2.664, 2.206], [3.077, 5.329, 2.206], [1.538, 6.217, 2.831], [4.615, 0.888, 2.831], [3.077, 3.553, 2.831], [4.615, 6.217, 2.831], [7.692, 0.888, 2.831], [6.153, 3.553, 2.831], [-1.538, 6.217, 2.831], [1.538, 0.888, 2.831], [0.0, 3.553, 2.831], [1.544, 6.223, 4.725], [4.622, 0.885, 4.72], [3.076, 3.556, 4.71], [4.611, 6.223, 4.723], [7.693, 0.887, 4.725], [6.156, 3.55, 4.725], [-1.541, 6.219, 4.732], [1.533, 0.89, 4.72], [-0.002, 3.548, 4.726], [3.079, 7.114, 5.368], [6.16, 1.77, 5.354], [4.615, 4.444, 5.33], [-3.087, 7.111, 5.353], [-0.006, 1.769, 5.361], [-1.537, 4.439, 5.352], [0.006, 7.103, 5.353], [3.08, 1.777, 5.316], [1.536, 4.444, 5.334], [3.084, 1.777, 7.186], [4.614, 4.447, 7.211], [1.537, 4.444, 7.216], [-3.095, 7.116, 7.249], [0.007, 7.098, 7.252], [-1.537, 4.442, 7.252], [6.164, 1.766, 7.261], [-0.007, 1.768, 7.27], [3.078, 7.121, 7.286], [4.614, 2.668, 7.8], [1.551, 2.663, 7.81], [-1.541, 8.0, 7.821], [3.072, 5.329, 7.84], [-3.081, 5.337, 7.85], [0.008, 5.319, 7.876], [-1.535, 2.676, 7.897], [1.528, 7.982, 7.924], [4.614, 7.996, 7.958], [1.575, 2.655, 9.674], [4.626, 2.668, 9.675], [3.068, 0.017, 9.685], [3.068, 5.316, 9.72], [6.139, 5.346, 9.741], [0.015, 5.299, 9.804], [-1.529, 2.697, 9.826], [1.5, 7.963, 9.876], [-4.612, 8.002, 9.941], [4.601, 4.442, 10.3], [3.096, 1.775, 10.321], [6.147, 1.794, 10.35], [1.58, 4.376, 10.379], [-0.128, 7.062, 10.45], [0.064, 1.875, 10.459], [-2.976, 7.08, 10.468], [-1.568, 4.508, 10.466], [3.043, 7.017, 10.541], [4.606, 2.747, 11.841], [-1.764, 6.737, 12.498], [5.812, 0.175, 12.562], [0.106, 0.115, 12.575], [0.752, 2.608, 12.594], [7.449, 2.811, 12.635], [2.842, 4.009, 12.69], [2.952, 6.401, 12.78], [0.321, 5.227, 12.874], [5.459, 5.172, 13.054], [2.949, 1.156, 13.227], [4.186, 3.184, 14.453], [-0.473, 7.213, 14.635], [-1.646, 5.214, 14.666], [1.844, 3.202, 14.666], [-2.792, 7.206, 14.717], [3.013, 5.173, 14.753], [0.699, 1.239, 14.804], [-0.44, 3.245, 14.771], [1.834, 7.147, 14.807], [5.293, 1.242, 14.818], [4.143, 7.144, 14.843], [6.406, 3.238, 14.898], [2.998, 1.214, 16.21], [0.704, 5.197, 16.088], [7.621, 1.188, 15.944], [5.277, 5.196, 16.169], [-1.588, 3.898, 16.789], [-3.904, 7.871, 16.81], [3.033, 3.81, 16.736], [0.661, 7.851, 16.774], [0.662, 2.531, 17.34], [-1.61, 6.52, 17.325], [5.356, 2.512, 17.364], [2.989, 6.551, 17.344], [-0.448, 4.53, 18.819], [1.854, 0.53, 18.846], [4.167, 4.522, 18.792], [6.466, 0.531, 18.819], [7.621, 2.53, 18.832], [5.311, 6.527, 18.825], [3.017, 2.519, 18.813], [0.706, 6.522, 18.801], [6.474, 4.535, 18.823], [8.771, 0.536, 18.847], [1.86, 4.52, 18.775], [4.162, 0.52, 18.823], [0.691, 2.525, 20.306], [-1.594, 6.528, 20.323], [5.327, 2.514, 20.323], [2.996, 6.541, 20.319], [5.314, 5.19, 20.844], [7.592, 1.2, 20.886], [0.707, 5.205, 20.822], [3.048, 1.188, 20.861], [-1.616, 3.854, 21.428], [-3.917, 7.858, 21.442], [3.016, 3.856, 21.342], [0.707, 7.867, 21.516], [-2.771, 5.867, 22.895], [-0.459, 1.855, 22.905], [1.849, 5.852, 22.862], [4.181, 1.862, 22.948], [5.325, 3.865, 22.895], [3.016, 7.857, 22.94], [0.684, 3.863, 22.837], [-1.596, 7.864, 22.934], [4.165, 5.85, 22.889], [6.486, 1.859, 23.032], [-0.454, 5.857, 22.885], [1.86, 1.862, 22.826]]}, "structure_relaxed_in_r2scan": {"lattice_angstrom": [[9.23, 0.0, 0.0], [-4.615, 7.993, 0.0], [-1.105, 1.285, 38.293]], "species": ["Sc", "Sc", "Sc", "Sc", "Ni", "Ni", "Ni", "Ni", "Sc", "Sc", "Sc", "Sc", "Ni", "Ni", "Ni", "Ni", "Si", "Ni", "Ni", "Ni", "Ni", "Si", "Si", "Si", "Ni", "Si", "Si", "Si", "Si", "Si", "C", "C", "C", "C", "C", "C", "C", "C", "C", "Si", "Si", "Si", "Si", "Si", "Si", "Si", "Si", "Si", "C", "C", "C", "C", "C", "C", "C", "C", "C", "Si", "Si", "Si", "Si", "Si", "Si", "Si", "Si", "Si", "C", "C", "C", "C", "C", "C", "C", "C", "C", "Si", "Si", "Si", "Si", "Si", "Si", "Si", "Si", "Si", "C", "C", "C", "C", "C", "C", "C", "C", "C", "Si", "Si", "Si", "Si", "Si", "Si", "Si", "Si", "Si", "C", "C", "C", "C", "C", "C", "C", "C", "C", "Si", "Si", "Si", "Si", "Si", "Si", "Si", "Si", "Si", "C", "C", "C", "C", "C", "C", "C", "C", "C", "Si", "Si", "Si", "Si", "Si", "Si", "Si", "Si", "Si", "C", "C", "C", "C", "C", "C", "C", "C", "C", "Si", "Si", "Si", "Si", "Si", "Si", "Si", "Si", "Si", "C", "C", "C", "C", "C", "C", "C", "C", "C", "Si", "Si", "Si", "Si", "Si", "Si", "Si", "Si", "Si", "Ni", "Ni", "Sc", "Sc", "Ni", "Sc", "Si", "Ni", "Sc", "Sc", "Sc", "Ni", "Ni", "Ni", "Ni", "Ni", "Ni", "Ni", "Ni", "Ni", "Ni", "Ni", "Ni", "Sc", "Sc", "Sc", "Sc", "Ni", "Ni", "Ni", "Ni", "Sc", "Sc", "Sc", "Sc", "Ni", "Ni", "Ni", "Ni", "Ni", "Ni", "Ni", "Ni", "Ni", "Ni", "Ni", "Ni", "Sc", "Sc", "Sc", "Sc", "Ni", "Ni", "Ni", "Ni", "Sc", "Sc", "Sc", "Sc", "Ni", "Ni", "Ni", "Ni", "Ni", "Ni", "Ni", "Ni", "Ni", "Ni", "Ni", "Ni"], "cartesian_positions_angstrom": [[4.021, 2.696, -13.979], [-0.59, 2.682, -13.898], [-2.808, 6.541, -13.734], [1.93, 6.236, -13.632], [1.797, 1.139, -13.482], [4.192, 5.255, -13.34], [-0.463, 5.26, -13.328], [6.376, 1.388, -13.235], [-0.407, 7.998, -12.714], [4.151, 8.058, -12.305], [6.117, 3.875, -12.26], [1.727, 2.965, -11.952], [1.008, 5.864, -11.137], [5.215, 6.101, -11.128], [7.928, 2.18, -11.213], [-1.48, 6.233, -11.245], [-0.535, 4.241, -11.294], [4.48, 2.086, -11.116], [3.269, 4.772, -11.105], [6.32, 0.29, -11.045], [1.97, 0.434, -11.034], [-0.068, 7.417, -9.866], [4.851, 4.259, -9.684], [0.343, 1.75, -9.818], [-2.125, 4.385, -9.725], [3.052, 6.788, -9.966], [6.261, 2.138, -9.702], [1.605, 4.275, -9.666], [-2.779, 6.764, -9.543], [2.9, 1.894, -9.651], [-0.018, 7.16, -7.952], [0.044, 1.749, -7.924], [4.608, 4.404, -7.817], [-1.559, 4.426, -7.813], [3.083, 7.043, -8.002], [6.179, 1.784, -7.853], [1.517, 4.427, -7.83], [-3.046, 7.059, -7.767], [3.062, 1.796, -7.805], [-0.048, 5.344, -7.303], [-1.508, 2.675, -7.262], [6.172, 5.269, -7.172], [1.561, 7.982, -7.323], [3.074, 5.312, -7.246], [3.086, 0.007, -7.204], [-0.006, -0.037, -7.302], [4.634, 2.649, -7.196], [1.521, 2.659, -7.181], [-0.009, -0.012, -5.38], [7.709, 2.647, -5.348], [6.143, 5.314, -5.298], [-1.533, 7.992, -5.327], [1.531, 2.659, -5.314], [-0.003, 5.342, -5.372], [1.547, 7.98, -5.391], [4.62, 2.651, -5.319], [3.075, 5.323, -5.349], [3.075, 7.099, -4.732], [6.169, 1.761, -4.729], [4.611, 4.434, -4.706], [-3.083, 7.096, -4.721], [-0.006, 1.761, -4.717], [-1.532, 4.433, -4.726], [0.011, 7.102, -4.728], [3.079, 1.772, -4.704], [1.528, 4.449, -4.724], [3.077, 7.105, -2.831], [6.153, 1.776, -2.831], [4.615, 4.441, -2.831], [-3.077, 7.105, -2.831], [0.0, 1.776, -2.831], [-1.538, 4.441, -2.831], [0.0, 7.105, -2.831], [3.077, 1.776, -2.831], [1.538, 4.441, -2.831], [1.538, 6.217, -2.204], [4.615, 0.888, -2.204], [3.077, 3.553, -2.204], [4.615, 6.217, -2.204], [7.692, 0.888, -2.204], [6.153, 3.553, -2.204], [-1.538, 6.217, -2.204], [1.538, 0.888, -2.204], [0.0, 3.553, -2.204], [1.538, 6.217, -0.317], [4.615, 0.888, -0.317], [3.077, 3.553, -0.317], [4.615, 6.217, -0.317], [7.692, 0.888, -0.317], [6.153, 3.553, -0.317], [-1.538, 6.217, -0.317], [1.538, 0.888, -0.317], [0.0, 3.553, -0.317], [0.0, 0.0, 0.314], [7.692, 2.664, 0.314], [6.153, 5.329, 0.314], [-1.538, 7.993, 0.314], [1.538, 2.664, 0.314], [0.0, 5.329, 0.314], [1.538, 7.993, 0.314], [4.615, 2.664, 0.314], [3.077, 5.329, 0.314], [0.0, 0.0, 2.206], [7.692, 2.664, 2.206], [6.153, 5.329, 2.206], [-1.538, 7.993, 2.206], [1.538, 2.664, 2.206], [0.0, 5.329, 2.206], [1.538, 7.993, 2.206], [4.615, 2.664, 2.206], [3.077, 5.329, 2.206], [1.538, 6.217, 2.831], [4.615, 0.888, 2.831], [3.077, 3.553, 2.831], [4.615, 6.217, 2.831], [7.692, 0.888, 2.831], [6.153, 3.553, 2.831], [-1.538, 6.217, 2.831], [1.538, 0.888, 2.831], [0.0, 3.553, 2.831], [1.544, 6.214, 4.723], [4.621, 0.879, 4.716], [3.076, 3.549, 4.709], [4.61, 6.215, 4.723], [7.693, 0.879, 4.725], [6.154, 3.543, 4.724], [-1.54, 6.213, 4.727], [1.534, 0.882, 4.717], [-0.001, 3.543, 4.723], [3.078, 7.104, 5.371], [6.158, 1.763, 5.353], [4.613, 4.436, 5.335], [-3.087, 7.102, 5.349], [-0.004, 1.762, 5.357], [-1.537, 4.433, 5.348], [0.007, 7.096, 5.348], [3.08, 1.769, 5.317], [1.538, 4.436, 5.336], [3.084, 1.761, 7.183], [4.612, 4.432, 7.216], [1.538, 4.429, 7.216], [-3.093, 7.099, 7.241], [0.009, 7.086, 7.241], [-1.538, 4.429, 7.242], [6.161, 1.753, 7.254], [-0.005, 1.754, 7.26], [3.077, 7.101, 7.291], [4.612, 2.65, 7.813], [1.554, 2.646, 7.814], [-1.538, 7.984, 7.819], [3.07, 5.307, 7.865], [-3.082, 5.319, 7.851], [0.007, 5.306, 7.873], [-1.536, 2.661, 7.887], [1.526, 7.972, 7.928], [4.618, 7.98, 7.952], [1.584, 2.628, 9.671], [4.624, 2.642, 9.686], [3.078, -0.01, 9.674], [3.061, 5.279, 9.751], [6.147, 5.316, 9.739], [0.008, 5.279, 9.786], [-1.526, 2.668, 9.795], [1.508, 7.95, 9.871], [-4.606, 7.975, 9.93], [4.609, 4.412, 10.328], [3.095, 1.738, 10.362], [6.158, 1.78, 10.369], [1.551, 4.34, 10.401], [-0.113, 7.039, 10.435], [0.053, 1.847, 10.424], [-2.97, 7.054, 10.446], [-1.56, 4.466, 10.471], [3.044, 7.003, 10.55], [4.614, 2.763, 11.935], [-1.787, 6.827, 12.5], [5.784, 0.168, 12.543], [0.185, 0.094, 12.542], [0.86, 2.706, 12.478], [7.515, 2.746, 12.654], [2.869, 4.06, 12.787], [2.957, 6.404, 12.777], [0.299, 5.252, 12.921], [5.5, 5.154, 13.066], [2.957, 1.218, 13.28], [4.18, 3.223, 14.567], [-0.495, 7.273, 14.681], [-1.649, 5.287, 14.708], [1.834, 3.236, 14.698], [-2.807, 7.262, 14.744], [3.015, 5.228, 14.785], [0.659, 1.302, 14.752], [-0.436, 3.314, 14.75], [1.816, 7.188, 14.797], [5.308, 1.288, 14.785], [4.124, 7.21, 14.825], [6.419, 3.286, 14.852], [2.981, 1.256, 16.251], [0.718, 5.246, 16.115], [7.606, 1.237, 15.984], [5.26, 5.26, 16.182], [-1.599, 3.925, 16.772], [-3.933, 7.942, 16.797], [3.015, 3.868, 16.749], [0.662, 7.911, 16.774], [0.652, 2.582, 17.366], [-1.626, 6.566, 17.33], [5.334, 2.573, 17.363], [2.982, 6.599, 17.376], [-0.464, 4.575, 18.814], [1.839, 0.568, 18.864], [4.154, 4.564, 18.809], [6.451, 0.578, 18.833], [7.606, 2.571, 18.833], [5.3, 6.571, 18.82], [2.998, 2.562, 18.83], [0.688, 6.571, 18.81], [6.462, 4.577, 18.808], [8.757, 0.58, 18.875], [1.846, 4.566, 18.794], [4.147, 0.568, 18.825], [0.683, 2.561, 20.327], [-1.593, 6.577, 20.328], [5.311, 2.55, 20.322], [2.979, 6.583, 20.342], [5.314, 5.237, 20.849], [7.562, 1.242, 20.906], [0.695, 5.231, 20.837], [3.04, 1.223, 20.892], [-1.633, 3.896, 21.416], [-3.923, 7.893, 21.476], [3.013, 3.886, 21.369], [0.688, 7.925, 21.572], [-2.768, 5.904, 22.914], [-0.494, 1.913, 22.886], [1.862, 5.89, 22.847], [4.145, 1.908, 23.032], [5.3, 3.893, 22.895], [3.027, 7.902, 22.972], [0.676, 3.904, 22.891], [-1.602, 7.905, 22.992], [4.174, 5.893, 22.894], [6.446, 1.869, 23.098], [-0.46, 5.892, 22.873], [1.842, 1.89, 22.849]]}}], "notes_on_the_results": {"notes": ["in 1 of its 2 cells the two crystals have mixed, so the interface isn't abrupt: the barrier there is that of the mixed layer found, and not of the contact's own crystal and face, and the interface energy includes the heat of that reaction, as far as this thin cell and short search let it go", "the search could add or remove atoms at the chemical potentials given, as if from a reservoir, and the interface energy includes what that gained; had the two crystals been their only source, with pure elements left over, the same cells would give 1.50 J/m², or less if those elements reacted in turn"]}, "run_times": ["structure search with the learned potential PET-MAD, 2 runs (187 to 245 atoms): 675 to 901 s each on 16 vCPUs (AMD EPYC, Intel Xeon).", "r²SCAN relaxation in our DFT code, 2 runs (187 to 245 atoms): 138 to 1,206 s each on 16 vCPUs (Intel Xeon).", "r²SCAN single point in our DFT code (187 atoms): 1,824 s on 16 vCPUs (Intel Xeon).", "r²SCAN single point in our DFT code (245 atoms): 475 s on 60 vCPUs (Intel Xeon)."]}